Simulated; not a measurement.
{"formula": "CsRbTlCl3", "space_group": "P2_1/m", "property": "band gap", "method": {"name": "HSE06, without phonons or spin–orbit coupling, but for the values that name the coupling", "program": "dft", "known_error": "In our tests on ten halides of Tl or Pb, HSE06 without spin–orbit coupling missed the measured gap by 0.3 eV on average, either way."}, "notes": ["HSE06's band edges were sought on its k-mesh, at points where the ground state's bands lie at or near their edges, and where its own levels pointed to a narrower gap. So a place that symmetry doesn't fix is usually taken from those bands, and is only rough.", "The change that spin–orbit coupling makes to the gap is from HSE06 made self-consistent with it.", "In our tests on five halides of Tl or Pb, HSE06's gap with the coupling was 0.4 to 1.0 eV narrower than the measured one.", "Coordinates of k are in the reciprocal axes of the conventional cell."], "values": {"band_gap_eV": 4.36, "gap_type": "indirect", "valence_top_at": "near k = (0.17, 0.36, −0.4)", "conduction_bottom_at": "near k = (0.45, 0.47, 0.07)", "least_direct_gap_eV": 4.39, "least_direct_gap_at": "near k = (0.18, 0.46, −0.45)", "band_gap_with_spin_orbit_eV": 4.2, "gap_type_with_spin_orbit": "indirect, but nearly direct", "least_direct_gap_with_spin_orbit_eV": 4.22}, "structure": {"cell": {"a": 8.143, "b": 4.492, "c": 12.113, "beta": 103.03}, "sites": [["Cs", "2e", 0.1572, 0.25, 0.1948], ["Rb", "2e", 0.7353, 0.25, 0.4488], ["Tl", "2e", 0.3675, 0.25, 0.862], ["Cl", "2e", 0.0585, 0.25, 0.667], ["Cl", "2e", 0.5468, 0.25, 0.6575], ["Cl", "2e", 0.7658, 0.25, 0.0106]], "relaxed_in": "r²SCAN+rVV10", "starting_structure": "a calculated one from the Alexandria database"}, "ground_state": {"method": "r²SCAN+rVV10", "program": "dft", "energy_above_hull_meV_per_atom": 42, "band_gap_eV": 3.69, "band_gap_with_spin_orbit_eV": 3.53, "magnetic_order": "none"}, "run_times": {"this_property": ["HSE06 single point with band energies, 2 runs (12 atoms): 12 s (12 k-points, bands at 3 k-points) and 30 s (18 k-points, bands at 9 k-points) on 16 vCPUs (Intel Xeon).", "HSE06+SOC single point with band energies (12 atoms, 12 k-points, bands at 3 k-points): 2.0 min on 16 vCPUs (Intel Xeon).", "Together these used 43 vCPU-minutes."]}}